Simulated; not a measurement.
{"formula": "AgBO2", "space_group": "Cc", "property": "point defect", "of": {"defect": "O vacancy", "site": ["O", "4a", 0.2612, 0.1445, 0.7315]}, "method": {"name": "HSE06 supercell at one k-point, with the atoms held where r²SCAN left them after a search in PBEsol, and corrected for its size", "program": "VASP 6.6.1, with our DFT code for the band gap and the permittivities, and pydefect 0.10.1 for the correction", "known_error": "Seven anion vacancies' levels were 0.5 eV from measured ones on average."}, "notes": ["Charges from +2 to 0 were calculated, in a supercell of 72 atoms whose images lie 10.4 Å apart. There, at one mean-value k-point, away from Γ, VASP relaxed five defect structures with PBEsol, and then, with r²SCAN, the best at each charge that the defect held. A relaxation stops, often at its first step in the second functional, once it is predicted to gain under 4 meV more in the first or 8 meV in the second, and that gain is counted. One that runs out of steps may have up to 50 meV left. The size correction (after Kumagai and Oba) uses a static permittivity of 4.4 to 7.5 by axis. Of two sites it is on the one that is lowest at a charge of +2, by 1.66 eV in PBEsol. Its other charges were started only there, and on another site its levels may differ.", "VASP then ran HSE06 on one of the defect's structures and on the perfect cell, with the atoms held. Those are the states that were stable in r²SCAN or might become so, and the hybrid hasn't tested any other charge. The valence-band top is the perfect cell's highest level, moved by r²SCAN's step from its k-point to the true top, and the gap of 2.8 eV is HSE06's by our DFT code.", "The remaining notes are on the crystal's structure and ground state.", "r²SCAN puts Cu's and Ag's filled d levels too high, so such a compound's gap is typically 0.8 to 1.5 eV too narrow, and can close."], "caution": "Some of these results are doubtful; see the notes after them.", "structure": {"cell": {"a": 4.263, "b": 12.31, "c": 4.413, "beta": 99.51}, "sites": [["Ag", "4a", 0, 0.2405, 0], ["B", "4a", 0.1445, 0.0493, 0.6115], ["O", "4a", 0.0832, 0.0366, 0.2938], ["O", "4a", 0.2612, 0.1445, 0.7315]], "relaxed_in": "r²SCAN", "starting_structure": "a calculated one from the Open Quantum Materials Database"}, "values": {"host_band_gap_eV": 2.77, "stable_charges": [0], "further_charges_may_be_stable": true, "transition_levels": []}, "ground_state": {"method": "r²SCAN", "program": "our DFT code", "energy_above_hull_meV_per_atom": 63, "magnetic_order": "none"}, "notes_on_the_results": {"notes": ["The defect is neutral at every Fermi level, with no level found in the gap. No positive state was found to be stable in the gap. No negative state was found to be stable in the gap.", "Counting from the valence-band top, the study from r²SCAN's energies, in the same gap, has no level in the gap.", "At a charge of 0, its nearest B (at first 1.35 Å away) moves about 0.25 Å inwards.", "No run was made at a negative charge, since the search stops where PBEsol shows no level of the defect's own for more electrons, so such a state isn't ruled out.", "HSE06 often makes so wide a gap too narrow, by a few tenths of an eV or, in the widest, by over 2 eV, so levels may lie further from one edge or both than is given, and one just inside the true gap may be missed.", "The remaining notes are on the crystal's structure and ground state.", "Another structure of this formula, one from the Materials Project in space group Pbcn, lies 63 meV per atom below the crystal."]}, "run_times": {"this_property": ["Our DFT code, r²SCAN single point (8 atoms, 80 k-points): 17 s on 4 vCPUs (AMD EPYC 7R43).", "Our DFT code, HSE06 single point (8 atoms, 80 k-points): 35 s on 16 vCPUs (AMD EPYC).", "Our DFT code, r²SCAN single point with band energies (8 atoms, 240 k-points, bands at 4 k-points): 17 s on 4 vCPUs (AMD EPYC).", "Our DFT code, r²SCAN DFPT Γ-point phonons, permittivity and Born charges with their ground state (8 atoms, 135 k-points, further k-points of its own for the field's response): 34 s on 16 vCPUs (AMD EPYC).", "pydefect, finite-size charge corrections, 4 runs: 2 to 3 s each on 4 vCPUs, summing to 9 s.", "Its runs, timed or not, include those on the perfect crystal, and the semilocal search for the defect's structures."]}}